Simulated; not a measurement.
{"formula": "La6RuRh2Pd", "space_group": "R3", "property": "plasma frequency and Fermi velocity", "method": {"name": "r²SCAN", "program": "The DFT code and BoltzTraP2 26.3.1", "known_error": "In our tests on 28 metals, its plasma frequencies missed the measured ones by 13% in the median and were mostly too high, most of all in the magnets Fe and FeSn, at 1.7 and 2.6 times the measured."}, "notes": ["BoltzTraP2 interpolated the bands from 980 irreducible k-points. The sums over the Fermi surface are at 300 K, without spin–orbit coupling. The plasma frequency is Drude's, unscreened. All electrons are taken to have one mean free path λ, which isn't calculated. Correlations that make electrons heavier are left out."], "values": {"plasma_frequency_eV": 2.31, "rms_fermi_velocity_1e5_m_per_s": 3.38, "resistivity_times_mean_free_path_1e-16_ohm_m2": 34.0, "lowest_plasma_frequency_eV": 2.14, "highest_plasma_frequency_eV": 2.62, "resistivity_times_mean_free_path_along_best_axis_1e-16_ohm_m2": 27.2, "resistivity_times_mean_free_path_along_worst_axis_1e-16_ohm_m2": 38.8}, "structure": {"cell": {"a": 7.194, "c": 19.91}, "sites": [["La", "9b", 0.0024, 0.3465, 0], ["La", "9b", -0.0002, 0.6575, 0.8285], ["Ru", "3a", 0, 0, 0.4186], ["Rh", "3a", 0, 0, 0.0745], ["Rh", "3a", 0, 0, 0.5789], ["Pd", "3a", 0, 0, 0.9182]], "relaxed_in": "r²SCAN", "starting_structure": "a calculated one from the Alexandria database"}, "ground_state": {"method": "r²SCAN", "program": "dft", "energy_above_hull_meV_per_atom": 43, "magnetic_order": "none"}, "notes_on_the_results": {"notes": ["The plasma frequency is 2.14 eV in the ab plane and 2.62 along c, with a root mean square of 2.31. On their own k-mesh, these sums have 0.53 states per eV and atom at the Fermi level.", "The resistivity times λ is 38.8 × 10⁻¹⁶ Ω m² in the ab plane and 27.2 along c, with a harmonic mean of 34.0."]}, "run_times": {"this_property": ["r²SCAN single point with band energies, 7 runs (10 atoms, 196 k-points): from 20 s (bands at 56 k-points) to 2.3 min (bands at 980 k-points) on 16 vCPUs (AMD EPYC), summing to 7.5 min.", "BoltzTraP2, band interpolation and Boltzmann transport, 4 runs (10 atoms, 6 bands): from 2 s (56 irreducible k-points) to 6 s (980 irreducible k-points) on 4 vCPUs (AMD EPYC), summing to 15 s.", "Together these used 2.0 vCPU-hours."]}}